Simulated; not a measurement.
{"formula": "Y3Fe7Ni2", "space_group": "R-3m", "property": "relaxed structure and formation energy", "method": {"name": "r²SCAN", "program": "dft", "known_error": "On magnetic metals in our tests, it missed measured formation enthalpies by 0.08 eV per atom and volumes by 2% on average. Its competing phases and elements may have used any of our builds. Put on one zero, their energies agreed within 0.13 meV per atom in nine of ten, but about one magnetic run in fifty ended in another state."}, "notes": ["A learned potential took the relaxation's first steps, and DFT finished it. No distortion of lower symmetry was looked for, except any that an order of spins or orbitals brings, so the crystal may be unstable against one.", "The hull is built from a list of measured and predicted phases of these elements, in the same method. Most of those were relaxed by a learned potential and then loosely by DFT, which in a few left the potential's cell as it was.", "In our tests the cohesive energies of 22 transition metals missed by 0.4 eV per atom on average, and a compound carries its elements' errors in proportion.", "The states at the Fermi level are averaged over about 0.1 eV.", "A label such as Y1 counts that element's sites, in the structure's order.", "Our list of phases has no other structure of this formula, so none was compared.", "r²SCAN puts the magnetic metals Cr, Fe and Co too low in energy beside many of their compounds, so one that has been made can seem unstable, most of all where that element is among its competing phases. In our tests, the formation energies of CoSb, Co₂P, Zr₂Co, HfCo₂, FeGe, FeSi and Cr₃Si lay about 0.1 to 0.2 eV per atom above measured ones, but those of Pt's alloys with Cr or Fe (CrPt₃, FePt, FePt₃ and Fe₃Pt) lay about as far below.", "r²SCAN can give a metal moments that are too large, or that the real one lacks, and can choose the wrong order."], "values": {"formation_energy_eV_per_atom": -0.054, "energy_above_hull_meV_per_atom": 78, "cohesive_energy_eV_per_atom": 4.58, "band_gap_eV": 0.0, "states_at_fermi_level_per_eV_per_atom": 0.51, "unenhanced_sommerfeld_coefficient_mJ_per_K2_per_mol_of_atoms": 1.2, "density_g_per_cm3": 6.94, "volume_Å3_per_atom": 15.46, "magnetic_order": "ferrimagnetic", "kind_of_order_is_decided_in_this_method": true, "net_moment_μB_per_formula_unit": 15.95, "dimensions_of_bonding": 3, "is_polar": false, "nearest_neighbours_Å": {"Fe–Ni": 2.47, "Fe–Fe": 2.54, "Y–Ni": 2.95, "Y–Fe": 2.96}, "neighbours": {"Y1": "6 Ni at 2.95 Å, 12 Fe at 3.25 Å and 2 Y at 3.50 Å", "Y2": "12 Fe (6 at 2.96, 3 at 3.01 and 3 at 3.09 Å) and 4 Y (3 at 3.19 and 1 at 3.50 Å)", "Fe1": "6 Fe at 2.56 Å and 6 Y at 3.01 Å [icosahedron]", "Fe2": "2 Ni at 2.47 and 2.51 Å, 5 Fe (2 at 2.54 and 3 at 2.56 Å) and 5 Y (2 at 2.96, 1 at 3.09 and 2 at 3.25 Å) [icosahedron]", "Ni": "6 Fe (3 at 2.47 and 3 at 2.51 Å), 3 Y at 2.95 Å and 3 Ni at 2.95 Å"}, "lowest_mixture_of_other_formulas": [{"formula": "Y6Fe23", "space_group": "Fm-3m", "share_of_atoms": 0.403, "formation_energy_eV_per_atom": -0.017, "structure_is_from": "the Materials Project"}, {"formula": "YNi", "space_group": "Pnma", "share_of_atoms": 0.333, "formation_energy_eV_per_atom": -0.374, "structure_is_from": "the Materials Project"}, {"formula": "Fe", "share_of_atoms": 0.264}], "energy_above_that_mixture_meV_per_atom": 78}, "structure": {"cell": {"a": 5.105, "c": 24.661}, "sites": [["Y", "3a", 0, 0, 0], ["Y", "6c", 0, 0, 0.142], ["Fe", "3b", 0, 0, 0.5], ["Fe", "18h", 0.1659, 0.8341, 0.4147], ["Ni", "6c", 0, 0, 0.3322]], "relaxed_in": "r²SCAN", "before_relaxation": {"source": "a calculated one from the Alexandria database", "space_group": "R-3m", "cell": {"a": 5.052, "c": 24.824}, "sites": [["Y", "3a", 0, 0, 0], ["Y", "6c", 0, 0, 0.1417], ["Fe", "3b", 0, 0, 0.5], ["Fe", "18h", 0.1663, 0.8337, 0.4152], ["Ni", "6c", 0, 0, 0.3326]]}}, "notes_on_the_results": {"notes": ["The formation energy is relative to hcp Y (ferromagnetic in r²SCAN, unlike the real metal; the moments lower that metal by about 40 meV per Y atom), ferromagnetic bcc Fe and ferromagnetic fcc Ni."]}, "run_times": {"relaxation_and_ground_state": ["The learned potential PET-OMat, first guess at the structure, which DFT may not use (12 atoms): 7 s on 4 vCPUs (Intel Xeon).", "r²SCAN single point (12 atoms, 64 k-points, spin-polarised): 45 s on 4 vCPUs (Intel Xeon).", "r²SCAN relaxation, 5 runs (spin-polarised): from 14 s (12 atoms, 256 k-points, 6 steps) to 89 s (12 atoms, 242 k-points, 7 steps) on 16 vCPUs, summing to 2.8 min.", "r²SCAN single point, 5 runs (12 atoms, 256 k-points, light settings): from 18 s to 67 s (spin-polarised) on 4 vCPUs (Intel Xeon), summing to 3.6 min.", "r²SCAN single point, 12 runs (spin-polarised): from 17 s (12 atoms, 512 k-points) to 3.5 min (48 atoms, 64 k-points, light settings) on 16 vCPUs (Intel Xeon), summing to 12 min.", "r²SCAN single point with band energies (12 atoms, 512 k-points, bands at 150 k-points, spin-polarised): 51 s on 16 vCPUs (Intel Xeon).", "Together these used 4.5 vCPU-hours."]}}